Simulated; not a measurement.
{"formula": "Sr3ScP3", "space_group": "P2_1/c", "property": "point defect", "of": {"defect": "Mg on Sc's site"}, "method": {"name": "r²SCAN+rVV10 supercell at one k-point, searched from several starting structures in PBEsol, corrected for its size, and set against HSE06's band edges", "program": "VASP 6.6.1, with our DFT code for the band edges and the permittivity, and pydefect 0.10.1 for the correction", "known_error": "Twenty-four acceptors' levels were 0.26 eV from measured ones on average, and mostly too deep, and localised holes were up to 0.8 eV too deep; formation energies were 0.5 eV off for Schottky and Frenkel pairs, nearly all in halides, and a like calculation of neutral oxygen vacancies was 0.8 eV off."}, "notes": ["Charges from +3 to −1 were calculated, in a supercell of 56 atoms whose images lie 11.6 Å apart. There, at one mean-value k-point, away from Γ, VASP relaxed 18 defect structures with PBEsol, and then, with r²SCAN+rVV10, the best at each charge that the defect held. A relaxation stops, often at its first step in the second functional, once it is predicted to gain under 4 meV more in the first or 8 meV in the second, and that gain is counted. One that runs out of steps may have up to 50 meV left. The size correction (after Kumagai and Oba) uses a static permittivity of 13.9 to 14.9 by axis.", "This Mg has no valence electron left to give once the defect's charge is −1, so at +3 the further holes are on the host's atoms. Only the nearest neighbours are listed, so longer bonds may be left out.", "The remaining notes are on the crystal's structure and ground state.", "The gap in r²SCAN+rVV10 is typically 20 to 30% too narrow, by our tests."], "caution": "The crystal's structure or ground state is in some doubt; see the notes after the results.", "values": {"host_band_gap_eV": 2.35, "stable_charges": [3, 0, -1], "transition_levels": [{"charges": "+3/0", "above_valence_band_eV": 0.3, "below_conduction_band_eV": 2.05}, {"charges": "0/-1", "above_valence_band_eV": 0.58, "below_conduction_band_eV": 1.76, "kind": "hole localised at the defect"}], "formation_energy_with_fermi_level_at_valence_band_top_eV": {"+3": 0.22, "+2": 1.06, "+1": 1.08, "0": 1.13, "-1": 1.71}, "formation_energy_with_fermi_level_in_mid_gap_eV": 0.54, "growth_for_these_energies": {"favours_the_defect": "most", "chemical_potentials_from_elements_at_0_K_eV": {"Mg": -0.83, "Sc": -1.73}, "in_equilibrium_with": ["the phases into which the crystal would decompose, in its place", "solid ScP from the Materials Project", "solid Sr₃P₂ from the Materials Project", "solid Sr₅P₄ (structure by analogy)", "solid Sr₂MgP₂ from OQMD"]}, "unpaired_electrons": {"+3": 0, "0": 1, "-1": 0}, "capture_of_a_carrier": {"charge_before": 0, "captures": "electron", "zero_phonon_line_eV": 1.76, "relaxation_energy_eV": 0.38, "mean_phonon_energy_meV": 25, "huang_rhys_factor": 15.3, "classical_barrier_to_nonradiative_capture_eV": 1.28, "emission_peak_if_radiative_eV": 1.39, "emission_width_at_300_K_eV": 0.34}}, "structure": {"cell": {"a": 8.717, "b": 7.664, "c": 12.157, "beta": 96.72}, "sites": [["Sr", "4e", 0.0901, 0.1666, 0.1269], ["Sr", "4e", 0.3125, 0.7356, 0.79], ["Sr", "4e", 0.4008, 0.2336, 0.9201], ["Sc", "4e", 0.1716, 0.5882, 0.0486], ["P", "4e", 0.0842, 0.0584, 0.3644], ["P", "4e", 0.2584, 0.6068, 0.5131], ["P", "4e", 0.3805, 0.0766, 0.6636]], "relaxed_in": "r²SCAN+rVV10", "starting_structure": "a calculated one from the Alexandria database"}, "ground_state": {"method": "r²SCAN+rVV10", "program": "our DFT code", "energy_above_hull_meV_per_atom": 33, "magnetic_order": "none"}, "notes_on_the_results": {"notes": ["Aligned by the mean electrostatic potential, HSE06's valence-band top lies 0.25 eV below r²SCAN+rVV10's, and its conduction-band bottom 0.22 eV above r²SCAN+rVV10's, whose gap is 1.89 eV with the supercell's settings. Unless it is said below, a deep level stays put while those edges move, so its depth changes by that edge's shift.", "The level (+3/0) takes more than one electron at once (negative U), and there the charge +2 lies 0.54 eV higher and +1 lies 0.26 eV higher. At the level (0/−1) the hole is localised on a pair of P that were 4.17 Å apart. Its energy is taken from the orbital that it empties, in the distorted cell with that orbital filled, since r²SCAN would spread it out, and moves with the valence-band top from r²SCAN to HSE06.", "At a charge of −1, it has 4 P at 2.54 to 2.64 Å, where Sc had 4 P at 2.50 to 2.59 Å. At a charge of +3, it has 4 P at 2.46 to 2.63 Å, where Sc had 4 P at 2.50 to 2.59 Å, and lies 0.4 Å off the site, and one P atom has moved 2.3 Å off its site, and two P have formed a bond of 2.26 Å. At a charge of 0 the defect has the localised hole. It is shared by two P, which close from 4.17 to 3.91 Å and hold 37% and 30% of its orbital.", "At a charge of +1 it or the atoms near it can rearrange, but the best such structure that was found misses being stable by 0.26 eV where it comes nearest: it has 4 P at 2.44 to 2.50 Å, where Sc had 4 P at 2.50 to 2.59 Å, and lies 0.4 Å off the site, and one P atom has moved 1.1 Å off its site, and two P have formed a bond of 2.42 Å.", "These energies put the crystal 13 meV per atom above its competing phases of other formulas, which is within the functional's error, so it is taken as level with them, which narrows the chemical potentials' range or fixes them.", "At a charge of 0 the defect can capture an electron from the conduction-band bottom, which frees 1.76 eV. The atoms then move, by 2.7 amu^½ Å in mass-weighted distance, and give 0.38 eV to phonons, so the emission peaks at 1.39 eV. Of that relaxation, 0.13 eV is the correction for the cell's size, mostly for the ions' polarisation beyond it. The motion and its forces are only those within the cell. By the forces that set off that motion, the phonons' mean energy is 25 meV, and so the Huang–Rhys factor is 15. That makes the band 0.23 eV wide at half its height in the cold, and 0.34 eV at 300 K. The two states' parabolas cross 1.3 eV up, which is the classical barrier to capture without light. Any error in HSE06's gap passes into these energies. Stiff modes rule the phonons' mean energy, so the Huang–Rhys factor is a lower bound. In our tests in GaN, this method's emission peaks were 0.15 to 0.9 eV too low.", "With the Fermi level less than 0.64 eV below the conduction-band bottom its energy is below zero, so it would form until it had pushed the Fermi level back.", "The remaining notes are on the crystal's structure and ground state.", "The crystal lies 33 meV per atom above another structure of this formula, one built by analogy with a form of Sr₃InP₃, in space group Pnma."]}, "run_times": {"this_property": ["Our DFT code, r²SCAN single point (28 atoms, 18 k-points): 25 s on 4 vCPUs (Intel Xeon).", "Our DFT code, r²SCAN single point (28 atoms, 48 k-points): 15 s on 16 vCPUs (AMD EPYC).", "Our DFT code, r²SCAN single point with band energies, 4 runs (28 atoms): from 14 s (18 k-points, bands at 24 k-points) to 28 s (18 k-points, bands at 58 k-points) on 16 vCPUs, summing to 77 s.", "Our DFT code, HSE06 single point with band energies (28 atoms, 12 k-points, bands at 3 k-points): 4.4 min on 32 vCPUs (Intel Xeon).", "Our DFT code, r²SCAN DFPT Γ-point phonons, permittivity and Born charges with their ground state (28 atoms, 18 k-points, further k-points of its own for the field's response): 5.0 min on 16 vCPUs (Intel Xeon).", "pydefect, finite-size charge corrections, 25 runs: 1 to 5 s each on 4 vCPUs, summing to 61 s.", "Its runs, timed or not, include those on the perfect crystal, and any on an element, but not those behind its hull of competing phases."]}}